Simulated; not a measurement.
{"formula": "BaAu3Sn4", "space_group": "P4/mmm", "property": "electric field gradients and quadrupole couplings", "method": {"name": "r²SCAN", "program": "dft", "known_error": "In our tests on 74 crystals, 83 quadrupole couplings of various elements lay typically 10% from the measured ones, and within 25% four times in five, though small ones can be far off."}, "notes": ["Spin–orbit coupling is left out, which can move the gradients at and beside Au and Sn. In our tests it moved some heavy elements' by next to nothing, and Bi's in Bi₂Se₃ by over half."], "caution": "Some of these results are doubtful; see the notes after them.", "values": {"sites": null}, "structure": {"cell": {"a": 4.839, "c": 8.812}, "sites": [["Ba", "1a", 0, 0, 0], ["Au", "1b", 0, 0, 0.5], ["Au", "2h", 0.5, 0.5, 0.1559], ["Sn", "4i", 0, 0.5, 0.3205]], "relaxed_in": "r²SCAN", "starting_structure": "a calculated one from the Alexandria database"}, "ground_state": {"method": "r²SCAN", "program": "dft", "energy_above_hull_meV_per_atom": 37, "magnetic_order": "none"}, "notes_on_the_results": {"notes": ["The gradients are for atoms at rest. Vzz is the tensor's principal value of largest size, in 10²¹ V/m², and η its asymmetry. C_Q is the size of eQVzz/h, for ¹⁹⁷Au, which has spin 3/2 and Q = +547 mb (Stone, IAEA, INDC(NDS)-0833, 2021). A site's number counts its element's sites in the structure's order. None is given as a value, since a gradient at Au didn't settle.", "The gradient at Au1 didn't settle, since its Vzz of about +0.84 changes by 0.56 on a coarser mesh of k-points.", "At Au2, Vzz = −17.8 along c (towards a neighbouring Au) and η = 0, so ¹⁹⁷Au has C_Q = 236 MHz and its NQR line at 118 MHz.", "By Löwdin's projections, Au2's d orbitals hold 9.64 electrons, and dxy + dx²−y² − (dxz + dyz)/2 − dz² is −0.03, with z along the axis of Vzz. These counts move charge from anions to cations, so they compare only between sites with like neighbours, and to about 0.03 electron. A positive imbalance makes Vzz more positive, but uneven p orbitals, which aren't counted, often outweigh it.", "Vzz at other sites: Ba +8.60, Sn +3.79 (with η = 0.82, so of unsure sign).", "At another element's site that isn't called unsure, a coarser mesh of k-points may change the gradient by up to a quarter, or by 0.04 × 10²¹ V/m² where it is small."]}, "run_times": {"this_property": ["r²SCAN single point with electric field gradients (8 atoms, 1,960 k-points, 800 eV cutoff): 44 s on 16 vCPUs (AMD EPYC).", "r²SCAN single point with electric field gradients (8 atoms, 968 k-points, 800 eV cutoff): 79 s on 4 vCPUs (AMD EPYC).", "r²SCAN single point (8 atoms, 400 k-points): 24 s on 4 vCPUs (AMD EPYC).", "Together these used 19 vCPU-minutes."]}}